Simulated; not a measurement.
{"formula": "Fe3Cr2Si3O12", "space_group": "Cc", "property": "a calculation that gave no result", "of": {"calculation": "the dielectric response"}, "method": {"name": "the dielectric response, for the crystal as relaxed in r²SCAN+U (U = 2.5 eV on Fe and 1 eV on Cr)", "program": "dft"}, "notes": ["Perturbation theory here doesn't take r²SCAN+U with spin. So this calculation moves atoms for the vibrations and the Born charges, and takes the electronic permittivity from HSE06, or failing that from PBEsol. It also repeats the whole in PBEsol, for comparison.", "The remaining notes are on the crystal's structure and ground state.", "In our tests on oxides, the gap in r²SCAN with a U missed measured ones by 0.5 eV on average, and was about as often too wide as too narrow.", "r²SCAN+U can choose the wrong magnetic order, or give one to a crystal that really has none.", "With a U, an order of the d orbitals can distort a crystal far more than it really does."], "caution": "The crystal's structure or ground state is in some doubt; see the notes after the results.", "structure": {"cell": {"a": 11.693, "b": 16.554, "c": 10.102, "beta": 125.17}, "sites": [["Fe", "4a", 0, 0.063, 0], ["Fe", "4a", 0.1218, 0.4369, 0.248], ["Fe", "4a", 0.249, 0.1863, 0.0014], ["Fe", "4a", 0.3098, 0.1266, 0.3713], ["Fe", "4a", 0.3114, 0.3739, 0.8751], ["Fe", "4a", 0.3697, 0.1871, 0.7485], ["Cr", "4a", 0.0602, 0.2505, 0.1235], ["Cr", "4a", 0.0608, 0.25, 0.6242], ["Cr", "4a", 0.3117, 0.0005, 0.6241], ["Cr", "4a", 0.3116, 0.4997, 0.6244], ["Si", "4a", 0.0004, 0.4369, 0.4997], ["Si", "4a", 0.0611, 0.3762, 0.8747], ["Si", "4a", 0.062, 0.1242, 0.3754], ["Si", "4a", 0.1227, 0.0633, 0.7479], ["Si", "4a", 0.2504, 0.3124, 0.4995], ["Si", "4a", 0.3719, 0.3131, 0.2473], ["O", "4a", 0.015, 0.1884, 0.9319], ["O", "4a", 0.0439, 0.3545, 0.0204], ["O", "4a", 0.0807, 0.1467, 0.2309], ["O", "4a", 0.1061, 0.3116, 0.316], ["O", "4a", 0.1302, 0.3036, 0.8324], ["O", "4a", 0.166, 0.0614, 0.9335], ["O", "4a", 0.1658, 0.4531, 0.6426], ["O", "4a", 0.1691, 0.4504, 0.9139], ["O", "4a", 0.1743, 0.155, 0.7455], ["O", "4a", 0.1958, 0.0079, 0.2079], ["O", "4a", 0.2252, 0.1049, 0.5223], ["O", "4a", 0.2263, 0.2919, 0.6404], ["O", "4a", 0.2592, 0.2416, 0.2075], ["O", "4a", 0.3088, 0.4034, 0.5072], ["O", "4a", 0.3148, 0.4042, 0.2419], ["O", "4a", 0.3604, 0.2404, 0.5338], ["O", "4a", 0.3962, 0.2935, 0.1064], ["O", "4a", 0.3975, 0.1036, 0.2294], ["O", "4a", 0.4263, 0.0081, 0.5383], ["O", "4a", 0.448, 0.1546, 0.002], ["O", "4a", 0.4548, 0.4505, 0.8352], ["O", "4a", 0.4573, 0.4537, 0.1062], ["O", "4a", 0.4594, 0.0608, 0.8151], ["O", "4a", 0.491, 0.3037, 0.9163]], "relaxed_in": "r²SCAN+U (U = 2.5 eV on Fe and 1 eV on Cr)", "starting_structure": "a calculated one from the Materials Project"}, "ground_state": {"method": "r²SCAN+U", "program": "dft", "energy_above_hull_meV_per_atom": 34, "magnetic_order": "ferromagnetic", "kind_of_order_is_decided_in_this_method": false}, "notes_on_the_results": {"notes": ["It was stopped before it finished.", "The remaining notes are on the crystal's structure and ground state.", "The crystal's structure is within 0.1 Å of space group Ia-3d.", "The crystal's relaxation began in space group Ia-3d with 80 atoms in the primitive cell, and didn't keep that symmetry.", "The magnetic order is undecided, since the lowest states are too close to rank with confidence."]}, "run_times": {"this_calculation": ["r²SCAN+U finite-difference Γ-point phonons with their ground state, unfinished (80 atoms, 16 k-points, spin-polarised): 5.0 h on 16 vCPUs (Intel Xeon)."]}}